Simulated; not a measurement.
{"formula": "RbKFe2Br8", "space_group": "P-1", "property": "magnetic ground state among collinear orders", "method": {"name": "r²SCAN+U+rVV10 (U = 2.5 eV on Fe)", "program": "dft", "known_error": "On oxides and halides with a U in our tests, it told rightly whether a magnet has a net moment or is an antiferromagnet in 158 of 184, missed measured ordered moments by 0.3 μB on average, and gave an order to 10 of 11 that really have none. Its competing phases and elements may have used any of our builds. Put on one zero, their energies agreed within 0.13 meV per atom in nine of ten, but about one magnetic run in fifty ended in another state."}, "notes": ["The moments are spins alone, and a site's is that within a sphere whose radius is about 0.4 of its atom's shortest bond.", "A label such as Br3 counts that element's sites, in the structure's order.", "In our tests on five chlorides and bromides, the gap in r²SCAN with a U was up to 1.5 eV too narrow."], "caution": "Some of these results are doubtful; see the notes after them.", "structure": {"cell": {"a": 6.239, "b": 6.582, "c": 11.13, "alpha": 89.71, "beta": 88.99, "gamma": 70.86}, "sites": [["Rb", "1a", 0, 0, 0], ["K", "1b", 0, 0, 0.5], ["Fe", "2i", 0.4767, 0.4191, 0.2543], ["Br", "2i", 0.1334, 0.6256, 0.7456], ["Br", "2i", 0.2662, 0.7895, 0.2553], ["Br", "2i", 0.4026, 0.2606, 0.4329], ["Br", "2i", 0.4101, 0.2627, 0.075]], "relaxed_in": "r²SCAN+U+rVV10 (U = 2.5 eV on Fe)", "starting_structure": "a calculated one from the Alexandria database"}, "values": {"magnetic_order": "antiferromagnetic", "kind_of_order_is_decided_in_this_method": true, "net_moment_μB_per_formula_unit": 0.0, "site_moments_μB": {"Fe": [3.89, -3.89], "Br3": [0.13, -0.13], "Br4": [0.13, -0.13], "Br1": [0.14, -0.14], "Br2": [0.12, -0.12]}, "list_of_orders_from_another_structure_or_filling": [{"order": "the ground state's order (spins opposed in none of the Fe–Fe pairs at 5.59 Å, none at 5.75 Å and half at 6.41 Å)", "energy_meV_per_magnetic_atom": -6.0}, {"order": "spins opposed in none of the Fe–Fe pairs at 5.59 Å, none at 5.75 Å and all at 6.41 Å", "energy_meV_per_magnetic_atom": -0.9}, {"order": "spins opposed in all of the Fe–Fe pairs at 5.59 Å, all at 5.75 Å and none at 6.41 Å", "energy_meV_per_magnetic_atom": -0.2}, {"order": "spins opposed in all of the Fe–Fe pairs at 5.59 Å, none at 5.75 Å and none at 6.41 Å", "energy_meV_per_magnetic_atom": -0.1}, {"order": "parallel spins", "energy_meV_per_magnetic_atom": 0}]}, "ground_state": {"method": "r²SCAN+U+rVV10", "program": "dft", "energy_above_hull_meV_per_atom": 31}, "notes_on_the_results": {"notes": ["By their coarse meshes of k-points, the list's energies can be several meV off.", "The runs in the list of orders had another structure, spin state or filling of the orbitals than the ground state, so their energies don't measure the coupling of its spins.", "The crystal's relaxation began in space group C2/m with 12 atoms in the primitive cell, and didn't keep that symmetry.", "Spins are parallel out to 6.24 Å, and opposed in all of the Fe–Fe pairs at 6.58 Å and in all at 7.44 Å. The spins form alternating (2 −1 0) layers, 2.4 Å apart.", "This is the lowest state found from 25 collinear starts. The list's distances and energies, per Fe, are from rougher runs with fewer k-points, on one structure from earlier in the search, far from the final one. With the two compared states relaxed and with the full k-points, this state lies 7.8 meV per Fe below parallel spins. The list leaves out further states, from −0.1 up.", "Parallel spins gain 26 meV per Fe by a distortion that changes the crystal's symmetry, to which an opposed order led, and the comparison allows for that."]}}